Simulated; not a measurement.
{"series": "recombinative desorption, as the crystal changes (reaction: Cl* + H* → HCl(g); face: (001)-2×1; cover of the other sites: none; strain: that of growth on Si; at the two atoms of one dimer (Si–Cl and Ge–H))", "what_changes": "the crystal", "about": "These values are gathered from the members' own records, and the series may have further members that aren't given here. A pair of members is compared in the methods that have both. The methods disagree on it if two put it in opposite orders, each by more than any stated margin, and it's otherwise too close to tell if one is within that margin. Signs are counted likewise. A percentage is null where the mean size is within the margin. Agreement between methods doesn't show that they're right.", "quantities": [{"quantity": "the largest rise on the whole way from the reactants to the products, any desorption included, in eV", "methods_and_checks": ["Plane-wave PAW DFT on slabs in the DFT code, with no zero-point terms. A learned potential proposed the structures, r²SCAN+rVV10 converged them, and any other method is a single point on those. This sort of step missed our check against measurements. Against 6 measured barriers to the desorption of H₂ from Si, Ge and diamond, and of HCl and HBr from Ge, with zero-point terms added and the lowest of our mechanisms for each, r²SCAN+rVV10 was off by 0.33 eV on average (15% of their mean size), and too high in 4. On the same structures the error was 0.34 eV (15%) in HSE06-D3(BJ), 0.43 eV (19%) in rev-vdW-DF2, 0.49 eV (21%) in RPBE. Of 8 differences over 0.3 eV between those cases, r²SCAN+rVV10 had the right sign in 8, and was off by 0.63 eV (39%) on average. Most of the references rest on desorption peaks with an assumed prefactor, and are uncertain by about 15%. The largest misses, on diamond, are each for one mechanism. RPBE has no dispersion term, so can put a state that dispersion binds, as it does a large adsorbed molecule, far too high. The methods' agreement is therefore also counted without it."], "members": [{"member": "Si", "note": "No saddle was found. Its own record lists a doubt.", "r²SCAN+rVV10": 2.49, "HSE06-D3(BJ)": 2.42, "rev-vdW-DF2": 2.16, "RPBE": 1.82}, {"member": "Si₀.₅Ge₀.₅", "note": "No saddle was found. Its own record lists a doubt.", "r²SCAN+rVV10": 2.41, "HSE06-D3(BJ)": 2.35, "rev-vdW-DF2": 2.04, "RPBE": 1.78}, {"member": "Si₀.₇₅Ge₀.₂₅", "note": "No saddle was found.", "r²SCAN+rVV10": 2.44, "HSE06-D3(BJ)": 2.38, "rev-vdW-DF2": 2.11, "RPBE": 1.81}], "agreement": {"margin": 0.03, "all methods but RPBE": {"on_each_member's_sign": {"agree": 3, "disagree": 0}, "on_each_pair's_order": {"agree": 2, "disagree": 0, "too_close_to_tell": 1}}, "all methods": {"on_each_member's_sign": {"agree": 3, "disagree": 0}, "on_each_pair's_order": {"agree": 1, "disagree": 0, "too_close_to_tell": 2}}, "HSE06-D3(BJ) against r²SCAN+rVV10": {"on_each_member's_sign": {"agree": 3, "disagree": 0}, "on_each_pair's_order": {"agree": 2, "disagree": 0, "too_close_to_tell": 1}, "mean_difference": -0.0633, "mean_absolute_difference_as_percent_of_the_mean_size": 2.6, "mean_absolute_difference_in_changes_between_members_as_percent_of_their_mean_size": 12.5}, "rev-vdW-DF2 against r²SCAN+rVV10": {"on_each_member's_sign": {"agree": 3, "disagree": 0}, "on_each_pair's_order": {"agree": 2, "disagree": 0, "too_close_to_tell": 1}, "mean_difference": -0.343, "mean_absolute_difference_as_percent_of_the_mean_size": 14.0, "mean_absolute_difference_in_changes_between_members_as_percent_of_their_mean_size": 50.0}, "RPBE against r²SCAN+rVV10": {"on_each_member's_sign": {"agree": 3, "disagree": 0}, "on_each_pair's_order": {"agree": 1, "disagree": 0, "too_close_to_tell": 2}, "mean_difference": -0.643, "mean_absolute_difference_as_percent_of_the_mean_size": 26.3, "mean_absolute_difference_in_changes_between_members_as_percent_of_their_mean_size": 50.0}}}, {"quantity": "the reaction energy, in eV", "methods_and_checks": ["Plane-wave PAW DFT on slabs in the DFT code, with no zero-point terms. A learned potential proposed the structures, r²SCAN+rVV10 converged them, and any other method is a single point on those. This sort of step missed our check against measurements. Against 6 measured barriers to the desorption of H₂ from Si, Ge and diamond, and of HCl and HBr from Ge, with zero-point terms added and the lowest of our mechanisms for each, r²SCAN+rVV10 was off by 0.33 eV on average (15% of their mean size), and too high in 4. On the same structures the error was 0.34 eV (15%) in HSE06-D3(BJ), 0.43 eV (19%) in rev-vdW-DF2, 0.49 eV (21%) in RPBE. Of 8 differences over 0.3 eV between those cases, r²SCAN+rVV10 had the right sign in 8, and was off by 0.63 eV (39%) on average. Most of the references rest on desorption peaks with an assumed prefactor, and are uncertain by about 15%. The largest misses, on diamond, are each for one mechanism. RPBE has no dispersion term, so can put a state that dispersion binds, as it does a large adsorbed molecule, far too high. The methods' agreement is therefore also counted without it."], "members": [{"member": "Si", "note": "Its own record lists a doubt.", "r²SCAN+rVV10": 2.49, "HSE06-D3(BJ)": 2.42, "rev-vdW-DF2": 2.16, "RPBE": 1.82}, {"member": "Si₀.₅Ge₀.₅", "note": "Its own record lists a doubt.", "r²SCAN+rVV10": 2.41, "HSE06-D3(BJ)": 2.35, "rev-vdW-DF2": 2.04, "RPBE": 1.71}, {"member": "Si₀.₇₅Ge₀.₂₅", "r²SCAN+rVV10": 2.44, "HSE06-D3(BJ)": 2.38, "rev-vdW-DF2": 2.11, "RPBE": 1.76}], "agreement": {"margin": 0.03, "all methods but RPBE": {"on_each_member's_sign": {"agree": 3, "disagree": 0}, "on_each_pair's_order": {"agree": 2, "disagree": 0, "too_close_to_tell": 1}}, "all methods": {"on_each_member's_sign": {"agree": 3, "disagree": 0}, "on_each_pair's_order": {"agree": 2, "disagree": 0, "too_close_to_tell": 1}}, "HSE06-D3(BJ) against r²SCAN+rVV10": {"on_each_member's_sign": {"agree": 3, "disagree": 0}, "on_each_pair's_order": {"agree": 2, "disagree": 0, "too_close_to_tell": 1}, "mean_difference": -0.0633, "mean_absolute_difference_as_percent_of_the_mean_size": 2.6, "mean_absolute_difference_in_changes_between_members_as_percent_of_their_mean_size": 12.5}, "rev-vdW-DF2 against r²SCAN+rVV10": {"on_each_member's_sign": {"agree": 3, "disagree": 0}, "on_each_pair's_order": {"agree": 2, "disagree": 0, "too_close_to_tell": 1}, "mean_difference": -0.343, "mean_absolute_difference_as_percent_of_the_mean_size": 14.0, "mean_absolute_difference_in_changes_between_members_as_percent_of_their_mean_size": 50.0}, "RPBE against r²SCAN+rVV10": {"on_each_member's_sign": {"agree": 3, "disagree": 0}, "on_each_pair's_order": {"agree": 2, "disagree": 0, "too_close_to_tell": 1}, "mean_difference": -0.683, "mean_absolute_difference_as_percent_of_the_mean_size": 27.9, "mean_absolute_difference_in_changes_between_members_as_percent_of_their_mean_size": 37.5}}}]}